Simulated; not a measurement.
{"formula": "Cu3VS4", "space_group": "P-43m", "property": "the electronic and static permittivities, Born charges and optical vibrations at Γ", "method": {"name": "the dielectric response, starting from the crystal as relaxed in PBEsol", "program": "our DFT code", "run_in": "PBEsol", "as_run": ["Our DFT code calculated the response to a field and the vibrations at Γ by perturbation theory in PBEsol, for the relaxed crystal."], "by_quantity": ["birefringence: PBEsol, of the electrons alone, at long wavelengths; in size", "refractive index: PBEsol, of the electrons alone, at long wavelengths"], "in_general": "Perturbation theory gives the electronic permittivity and, except in most magnets, the Born charges. Where it can't take the ground state's functional, another stands in. Harmonic vibrations give the ions' part. Against measurements, r²SCAN's electronic permittivity was typically 5% off (HSE06's 2%), at worst 31% high or 66% low, and the top frequency 3%. Across 120 crystals, r²SCAN's static permittivity was typically 4% off below 20, and 21% above. Our DFT code gives the electrons' response and force constants. A repeat uses VASP. Our own scripts take slopes where runs give only forces or Berry phases, impose symmetry and sum rules, find the modes, and apply Gonze and Lee's formulas.", "caveats": ["In our tests r²SCAN's ε∞ was 7% above measurement in GaAs, but 29% in Cu₂O, whose band edge has d states."]}, "notes": ["Our DFT code calculated the response to a field and the vibrations at Γ by perturbation theory in PBEsol, for the relaxed crystal."], "caution": "Some of these results are doubtful; see the notes after them.", "values": {"electronic_permittivity": 7.57, "static_permittivity": 7.9, "refractive_index": 2.751, "birefringence": 0, "lowest_optical_vibration_at_Γ_in_cm⁻¹": 95, "highest_vibration_at_Γ_without_the_longitudinal_shift_in_cm⁻¹": 451, "highest_vibration_at_Γ_with_the_longitudinal_shift_in_cm⁻¹": 457}, "structure": {"cell": {"a": 5.317}, "sites": [["Cu", "3c", 0, 0.5, 0.5], ["V", "1b", 0.5, 0.5, 0.5], ["S", "4e", 0.261, 0.261, 0.261]], "relaxed_in": "PBEsol", "starting_structure": "a measured one from the Crystallography Open Database"}, "notes_on_the_results": {"notes": ["Electronic permittivity ε∞, with the ions held: 7.57. Well below the gap and above the vibrations, the mean gives a refractive index of 2.751. In PBEsol, whose gaps are usually too narrow, the least direct gap is only 1.41 eV, so the index and the figures that follow from it may be too large. In our tests r²SCAN's ε∞ was 7% above measurement in GaAs, but 29% in Cu₂O, whose band edge has d states.", "Born charges in e, as means over directions: Cu +0.14 (principal values −0.12, +0.27 and +0.27), V +1.26, S −0.42 (principal values −1.69, +0.22 and +0.22).", "Static permittivity, with the ions free and the cell held: 7.93. Of the 0.36 that the ions add to the mean, 0.21 comes from the vibration at 451 cm⁻¹ (kinetic energy 51% V and 46% S), 0.11 from that at 220 cm⁻¹ (39% S, 35% Cu and 27% V) and 0.04 from that at 299 cm⁻¹ (79% S and 20% Cu). The polar vibrations' mean frequency, weighted by what each adds and taken over inverse squares, is 307 cm⁻¹.", "Optical vibrations at Γ, without the longitudinal shift, in cm⁻¹: 95 (×3), 166* (×3), 220* (×3), 280 (×3), 299* (×3), 315 (×2), 391, 451* (×3). Those marked * are infrared-active. The lowest one's kinetic energy is 83% Cu and 17% S, and the highest one's 51% V and 46% S. With the field that a long polar wave brings, the highest frequency in any direction is 457 cm⁻¹."], "on_the_method": {"caveats": ["In PBEsol, whose gaps are usually too narrow, the least direct gap is only 1.41 eV, so the index and the figures that follow from it may be too large."]}}, "run_times": {"this_calculation": ["Our DFT code, PBEsol DFPT Γ-point phonons, permittivity and Born charges with their ground state (8 atoms, 128 k-points, 128-point k-mesh for the field's response in a reduced basis, 432-point k-mesh for the sum of the electric susceptibility): 93 s on 4 vCPUs (AMD EPYC)."]}}